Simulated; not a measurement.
{"formula": "Li2BaNpF8", "space_group": "C2", "property": "magnetic ground state among collinear orders", "method": {"name": "r²SCAN", "program": "dft", "known_error": "On compounds of Ce, Yb and the actinides in our tests, it told rightly whether a magnet has a net moment or is an antiferromagnet in 29 of 41, and gave moments to 30 of 43 that have no magnetic order."}, "notes": ["The moments are spins alone, and a site's is that within a sphere whose radius is about 0.4 of its atom's shortest bond.", "The values with spin–orbit coupling rest on a further run, with no atom moved and the spins started along c. All the others leave it out. A small change in an actinide's spin doesn't show that the coupling matters little.", "A partly filled 5f shell has several states in r²SCAN, and a calculation can end in one that is up to 0.1 eV per atom above the lowest, with another gap and another ranking of the magnetic orders.", "The moments on neptunium are the spins alone, without the orbital moment, which opposes the spin and is usually as large or larger. The real moments on neptunium, and their order, may be quite different, or they may vanish.", "r²SCAN puts the filled 5f levels of neptunium too high and the empty ones too low, so the real gap may be much wider than r²SCAN's, as it was by 1.5 to 2 eV in our tests of three dioxides.", "With spin–orbit coupling a gap in r²SCAN is usually too narrow, so it needn't be nearer the real one than the gap without."], "caution": "Some of these results are doubtful; see the notes after them.", "values": {"magnetic_order": "ferromagnetic", "kind_of_order_is_decided_in_this_method": false, "net_moment_μB_per_formula_unit": 3.0, "magnetisation_T": 0.21, "site_moments_μB": {"Np": 2.61}, "with_spin_orbit": {"sizes_of_spin_moments_μB": {"Np": 2.48}, "net_spin_moment_μB_per_formula_unit": 2.87}, "without_it_on_the_same_k_points": {"sizes_of_spin_moments_μB": {"Np": 2.61}, "net_spin_moment_μB_per_formula_unit": 3.0}, "list_of_orders": [{"order": "spins opposed in none of the Np–Np pairs at 5.27 Å, none at 5.38 Å and all at 7.02 Å", "energy_meV_per_magnetic_atom": -0.6}, {"order": "spins opposed in all of the Np–Np pairs at 5.27 Å, all at 5.38 Å and all at 7.02 Å", "energy_meV_per_magnetic_atom": -0.5}, {"order": "spins opposed in all of the Np–Np pairs at 5.27 Å, all at 5.38 Å and none at 7.02 Å", "energy_meV_per_magnetic_atom": -0.5}, {"order": "spins opposed in none of the Np–Np pairs at 5.27 Å, all at 5.38 Å and half at 7.02 Å", "energy_meV_per_magnetic_atom": -0.4}, {"order": "parallel spins", "energy_meV_per_magnetic_atom": 0}]}, "structure": {"cell": {"a": 7.486, "b": 11.884, "c": 5.27, "beta": 134.04}, "sites": [["Li", "2a", 0, 0, 0], ["Li", "2b", 0, 0.2376, 0.5], ["Ba", "2a", 0, 0.4937, 0], ["Np", "2b", 0, 0.7469, 0.5], ["F", "4c", 0.1156, 0.9016, 0.8467], ["F", "4c", 0.1652, 0.305, 0.3828], ["F", "4c", 0.2215, 0.6786, 0.0511], ["F", "4c", 0.2278, 0.5861, 0.6049]], "relaxed_in": "r²SCAN", "starting_structure": "a calculated one from the Alexandria database"}, "ground_state": {"method": "r²SCAN", "program": "dft", "energy_above_hull_meV_per_atom": 22}, "notes_on_the_results": {"notes": ["By their coarse meshes of k-points, the list's energies can be several meV off.", "The lowest orders that were compared lie within 1 meV per magnetic atom of each other, so in this method the crystal would order only below about 10 K, if at all, unless other pairs of spins couple more strongly.", "The magnetic order is undecided, since the lowest states are too close to rank with confidence. One of them has opposed spins and no net moment, and the values are for another.", "This is the lowest state found from seven collinear starts. The list's distances and energies, per Np, are from rougher runs with fewer k-points, on the structure relaxed from parallel spins. With the full k-points, and relaxed only where that promised a gain, the best other state lies within 0.1 meV per Np of it. The list leaves out further states, from −0.3 up."]}}